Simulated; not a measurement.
{"material": "amorphous Zr₀.₇Ti₀.₃O₁.₂₂N₀.₅₂ on monolayer WSe₂", "family": "amorphous insulators on monolayer channels", "design": {"channel": "WSe2", "host": "Zr", "guest": "Ti", "share": 0.3, "nitrogen": 0.3}, "what": "one periodic stack of amorphous Zr₀.₇Ti₀.₃O₁.₂₂N₀.₅₂ and monolayer WSe₂, with two interfaces", "formula": "Ti13W12Zr31H8N24O56Se24", "method": "A stack is periodic, with one perfect trigonal prismatic sheet of 12 formula units between the two faces of a film of the insulator. The film was melted and quenched alone by the learned potential PET-MAD, with every mass set to 25 u, and four hydrogens on each face, which extra anions balance (two H₂O in an oxide). Restraints kept it within 21 Å, the anions apart, and each hydrogen on an anion near its face. That potential, with D3's dispersion, laid the sheet on the film and set the stack's height. Then r²SCAN+rVV10 relaxed its atoms for up to about eight steps at Γ, and r²SCAN at one other k-point lined up the sheet and the film's middle by the potentials at their atoms. The insulator's edges are medians over 6 cells of the glass alone, which PET-MAD quenched and r²SCAN relaxed. They are from PBE0 with 1/ε∞ of exact exchange, in one snapshot of PET-MAD's zero-point and 300 K vibrations. The sheet is cut from the 2H crystal, as r²SCAN+rVV10 relaxes that. Its edges are the free sheet's in HSE06, each moved as spin–orbit coupling moves r²SCAN's. The code is our DFT code, but for the crystal, the spin–orbit shifts and the glass's ε∞, which are VASP's.", "check_against_measurements": {"summary": "This method failed its check, against 20 barriers for holes by photoemission on MoS₂ and WS₂ of one or more layers. A change of insulator was 1.31 eV off (root mean square), where 0.5 was allowed and predicting no change gives 1.28. The values were 1.0 eV off, and the worst, one each of TiO₂ and ZnO, 2.5 eV. Three changes of channel on silica were 0.95 eV off, against 0.57. Six conduction edges by internal photoemission were from 0.4 eV too low to 1.4 eV too high. These figures are from before hydrogen was tethered to the anions in the melt. The channel's gap, which the barrier for electrons subtracts, is unchecked, as are the density, the permittivity and the bonds.", "properties": {}}, "caveats": ["The barriers rest on the dipoles of the film's faces, which the potential and the assumed amount of hydrogen set, and the standard errors leave that out. The potential feels no long-range field, and nothing keeps a film unpolarised. So a stack's barriers are for the film's middle, between faces whose own can differ by 2 eV. An insulator that is grown on a sheet may meet it quite differently, and its screening of the sheet's gap isn't included.", "A stack has a gap if r²SCAN gives it over 0.3 eV at its one k-point. The others are averaged in, and the mean is unsound if they are the majority.", "By our own rule, a cell is partly crystallised if its cations' strongest Bragg peak is over half a perfect crystal's. Glassy ones have 0.15 to 0.4 of it, and some lie between.", "The hybrid's gaps of these glasses can miss those of real films by about 2 eV either way. Silica's is 9.9 eV against a measured 8.9 (Afanas'ev and Stesmans, 2000).", "The quick quench leaves defects in some films, such as molecules of water, or silicon with under four anions."], "this_stack": {"electron_barrier_ev": 0.673, "hole_barrier_ev": 1.282, "r2scan_gap_at_one_k_point_ev": 1.93}, "mean_of_all_stacks": {"electron_barrier_ev": 0.474, "hole_barrier_ev": 1.478, "percent_with_a_gap": 100.0}, "partly_crystallised": false, "strongest_bragg_peak_of_the_cations": 0.363, "closest_pair_across_without_hydrogen": {"atoms": "Se–O", "angstrom": 3.12}, "hydrogens_on_no_anion": 0, "oxygens_with_two_or_more_hydrogens": 0, "quench_ps": 13.8, "structure_from_learned_potential": {"lattice_angstrom": [[11.424, 0.0, 0.0], [-5.712, 9.894, 0.0], [0.0, 0.0, 26.074]], "sites_fractional": [["W", 0.1631, 0.6779, 0.0698], ["Se", 0.8295, 0.3428, 0.0059], ["Se", 0.83, 0.344, 0.1336], ["W", 0.3304, 0.0106, 0.0699], ["Se", 0.9968, 0.6771, 0.0056], ["Se", 0.9961, 0.6771, 0.1334], ["W", 0.162, 0.1758, 0.0687], ["Se", 0.8309, 0.8447, 0.0052], ["Se", 0.8296, 0.843, 0.1332], ["W", 0.3307, 0.513, 0.0684], ["Se", 0.995, 0.1758, 0.0059], ["Se", 0.9972, 0.177, 0.1333], ["W", 0.4966, 0.8441, 0.0697], ["Se", 0.1621, 0.5111, 0.0062], ["Se", 0.1637, 0.5104, 0.1333], ["W", 0.4975, 0.3434, 0.0684], ["Se", 0.1638, 0.0095, 0.0056], ["Se", 0.1628, 0.0107, 0.133], ["W", 0.6636, 0.678, 0.0687], ["Se", 0.3296, 0.3438, 0.0049], ["Se", 0.3302, 0.3462, 0.13], ["W", 0.8294, 0.0097, 0.0698], ["Se", 0.4975, 0.6788, 0.005], ["Se", 0.4966, 0.677, 0.133], ["W", 0.6628, 0.177, 0.0699], ["Se", 0.3301, 0.844, 0.006], ["Se", 0.3301, 0.8438, 0.1337], ["W", 0.8303, 0.5104, 0.0694], ["Se", 0.4967, 0.1758, 0.0054], ["Se", 0.4964, 0.1786, 0.1338], ["W", 0.9963, 0.8433, 0.0693], ["Se", 0.6643, 0.5107, 0.005], ["Se", 0.6627, 0.5107, 0.1319], ["W", 0.9958, 0.3431, 0.0698], ["Se", 0.6632, 0.0106, 0.006], ["Se", 0.6632, 0.0104, 0.1337], ["Zr", 0.4552, 0.6528, 0.5313], ["N", 0.4046, 0.3221, 0.3414], ["O", 0.8225, 0.9322, 0.3662], ["O", 0.9864, 0.8273, 0.4056], ["O", 0.1228, 0.8876, 0.5401], ["O", 0.3394, 0.472, 0.7307], ["N", 0.6628, 0.9987, 0.6654], ["Ti", 0.5659, 0.4093, 0.4903], ["Ti", 0.8554, 0.7633, 0.7175], ["O", 0.5335, 0.3832, 0.7442], ["Zr", 0.4887, 0.9504, 0.3188], ["Ti", 0.2318, 0.9898, 0.6841], ["Zr", 0.3258, 0.6869, 0.4123], ["N", 0.9871, 0.3222, 0.4777], ["O", 0.9085, 0.4759, 0.5388], ["O", 0.8244, 0.1702, 0.3967], ["N", 0.291, 0.1806, 0.5588], ["O", 0.1506, 0.5051, 0.3833], ["N", 0.7241, 0.9258, 0.5607], ["Zr", 0.7949, 0.8158, 0.5134], ["Zr", 0.8052, 0.5436, 0.2981], ["O", 0.0394, 0.1113, 0.5777], ["N", 0.6967, 0.3492, 0.3095], ["O", 0.2522, 0.8446, 0.6582], ["Zr", 0.5543, 0.0913, 0.7106], ["O", 0.7028, 0.6328, 0.6773], ["O", 0.566, 0.7435, 0.7007], ["O", 0.3727, 0.0983, 0.7256], ["Zr", 0.9654, 0.6871, 0.5617], ["N", 0.5408, 0.8984, 0.3918], ["Zr", 0.2606, 0.8342, 0.5032], ["O", 0.4292, 0.0791, 0.2938], ["Zr", 0.904, 0.1521, 0.5373], ["O", 0.0144, 0.0669, 0.8351], ["O", 0.5728, 0.3526, 0.5605], ["O", 0.8677, 0.4084, 0.411], ["O", 0.3052, 0.5646, 0.4704], ["O", 0.2049, 0.4518, 0.2841], ["Zr", 0.1446, 0.4455, 0.7179], ["Zr", 0.1979, 0.2835, 0.3065], ["O", 0.6497, 0.7746, 0.4586], ["O", 0.569, 0.1691, 0.3921], ["N", 0.1756, 0.6738, 0.5538], ["Zr", 0.0821, 0.5231, 0.309], ["N", 0.1667, 0.7242, 0.4395], ["N", 0.8869, 0.6168, 0.7356], ["Zr", 0.1665, 0.8427, 0.3803], ["Zr", 0.7185, 0.8281, 0.6311], ["Ti", 0.266, 0.7174, 0.6182], ["N", 0.0445, 0.3357, 0.5813], ["N", 0.5699, 0.9872, 0.7661], ["Zr", 0.5368, 0.0335, 0.4532], ["O", 0.5399, 0.6549, 0.6072], ["Ti", 0.4453, 0.1689, 0.5596], ["O", 0.4484, 0.011, 0.5301], ["O", 0.1953, 0.2024, 0.7665], ["O", 0.8894, 0.6988, 0.4916], ["Zr", 0.0259, 0.0233, 0.4134], ["O", 0.1978, 0.0408, 0.369], ["N", 0.9454, 0.0029, 0.4876], ["O", 0.626, 0.4947, 0.2543], ["N", 0.0686, 0.2101, 0.376], ["N", 0.8852, 0.1185, 0.7445], ["O", 0.3406, 0.9827, 0.4308], ["O", 0.9554, 0.3571, 0.6822], ["N", 0.7168, 0.5803, 0.3697], ["O", 0.7138, 0.1688, 0.4933], ["N", 0.4288, 0.4142, 0.6456], ["Ti", 0.127, 0.0536, 0.5287], ["O", 0.9399, 0.3333, 0.3263], ["O", 0.3362, 0.2838, 0.8664], ["O", 0.6938, 0.0991, 0.3115], ["O", 0.285, 0.7804, 0.3395], ["O", 0.23, 0.1319, 0.6576], ["N", 0.3068, 0.2396, 0.2432], ["O", 0.4313, 0.799, 0.5892], ["Zr", 0.7121, 0.4494, 0.7119], ["N", 0.8764, 0.9441, 0.6796], ["Zr", 0.8714, 0.6133, 0.4177], ["O", 0.1994, 0.1199, 0.461], ["O", 0.5908, 0.5741, 0.5245], ["Zr", 0.3669, 0.1868, 0.4141], ["Zr", 0.1612, 0.2553, 0.8422], ["Zr", 0.4919, 0.2729, 0.2843], ["O", 0.4266, 0.8169, 0.4793], ["Ti", 0.0556, 0.6932, 0.7045], ["Ti", 0.7346, 0.2532, 0.3579], ["Zr", 0.9064, 0.146, 0.6634], ["O", 0.7301, 0.45, 0.468], ["O", 0.7036, 0.2741, 0.7215], ["Zr", 0.222, 0.3024, 0.6025], ["Ti", 0.8285, 0.3499, 0.4812], ["O", 0.2759, 0.5824, 0.6576], ["Zr", 0.3515, 0.2893, 0.7136], ["O", 0.1344, 0.6115, 0.7362], ["O", 0.0218, 0.1457, 0.2762], ["N", 0.8219, 0.7344, 0.5855], ["Zr", 0.8786, 0.109, 0.3271], ["O", 0.1096, 0.3832, 0.7952], ["Zr", 0.8914, 0.3887, 0.6145], ["Zr", 0.6204, 0.5225, 0.6039], ["O", 0.7418, 0.4424, 0.6343], ["Ti", 0.0074, 0.3293, 0.4036], ["Zr", 0.6005, 0.0139, 0.5933], ["Ti", 0.5229, 0.4949, 0.3769], ["Ti", 0.6414, 0.8116, 0.3925], ["N", 0.7901, 0.1895, 0.595], ["Ti", 0.4377, 0.579, 0.675], ["O", 0.4818, 0.212, 0.4816], ["O", 0.112, 0.3371, 0.8981], ["Zr", 0.6843, 0.9217, 0.7402], ["N", 0.3071, 0.4811, 0.5591], ["O", 0.127, 0.2791, 0.6744], ["O", 0.4861, 0.6414, 0.3742], ["O", 0.5089, 0.8391, 0.2662], ["O", 0.8199, 0.8379, 0.7724], ["Zr", 0.0076, 0.0299, 0.7606], ["Zr", 0.1392, 0.4796, 0.5255], ["O", 0.4937, 0.1094, 0.6215], ["O", 0.0162, 0.6224, 0.6351], ["O", 0.961, 0.5463, 0.2598], ["N", 0.0644, 0.877, 0.7182], ["N", 0.4564, 0.4006, 0.4364], ["O", 0.9892, 0.6389, 0.3503], ["H", 0.3166, 0.3055, 0.2147], ["H", 0.2479, 0.1466, 0.2271], ["H", 0.6166, 0.5342, 0.2229], ["H", 0.4509, 0.7444, 0.2594], ["H", 0.0833, 0.4339, 0.817], ["H", 0.8819, 0.1889, 0.7673], ["H", 0.1116, 0.3918, 0.9259], ["H", 0.4032, 0.2721, 0.8488]]}, "structure_after_r2scan": {"lattice_angstrom": [[11.424, 0.0, 0.0], [-5.712, 9.894, 0.0], [0.0, 0.0, 26.074]], "sites_fractional": [["W", 0.1299, 0.7127, 0.0696], ["Se", 0.797, 0.3788, 0.0056], ["Se", 0.7967, 0.3788, 0.1342], ["W", 0.2969, 0.0454, 0.0694], ["Se", 0.9633, 0.7119, 0.0054], ["Se", 0.9634, 0.7122, 0.1338], ["W", 0.1294, 0.212, 0.0691], ["Se", 0.797, 0.8795, 0.0053], ["Se", 0.7967, 0.8783, 0.1337], ["W", 0.2972, 0.5467, 0.0689], ["Se", 0.9618, 0.2113, 0.0058], ["Se", 0.9637, 0.212, 0.1341], ["W", 0.4635, 0.8791, 0.0697], ["Se", 0.1293, 0.5455, 0.0056], ["Se", 0.1304, 0.546, 0.1335], ["W", 0.4634, 0.3782, 0.0693], ["Se", 0.1301, 0.0454, 0.0052], ["Se", 0.1291, 0.0449, 0.1331], ["W", 0.6302, 0.713, 0.0692], ["Se", 0.2977, 0.3789, 0.0053], ["Se", 0.2959, 0.3805, 0.1322], ["W", 0.7968, 0.0453, 0.07], ["Se", 0.4639, 0.7133, 0.0051], ["Se", 0.4635, 0.7122, 0.1334], ["W", 0.631, 0.2122, 0.0696], ["Se", 0.297, 0.8789, 0.0055], ["Se", 0.2967, 0.8791, 0.1338], ["W", 0.7974, 0.5454, 0.0697], ["Se", 0.4639, 0.2119, 0.0053], ["Se", 0.4648, 0.2119, 0.1332], ["W", 0.9629, 0.8782, 0.0693], ["Se", 0.6304, 0.5454, 0.0054], ["Se", 0.6297, 0.546, 0.1327], ["W", 0.9629, 0.3783, 0.07], ["Se", 0.6305, 0.0454, 0.0056], ["Se", 0.6303, 0.0455, 0.134], ["Zr", 0.4611, 0.6556, 0.5311], ["N", 0.4054, 0.3049, 0.3421], ["O", 0.8253, 0.9214, 0.3672], ["O", 0.9863, 0.8121, 0.4086], ["O", 0.119, 0.8697, 0.5446], ["O", 0.3622, 0.4638, 0.7327], ["N", 0.6565, 0.9806, 0.6635], ["Ti", 0.5677, 0.3963, 0.489], ["Ti", 0.8706, 0.7715, 0.715], ["O", 0.5552, 0.3507, 0.7405], ["Zr", 0.4899, 0.9335, 0.318], ["Ti", 0.2462, 0.9783, 0.6849], ["Zr", 0.327, 0.6734, 0.413], ["N", 0.9901, 0.3046, 0.4788], ["O", 0.9128, 0.451, 0.5398], ["O", 0.8275, 0.1587, 0.3978], ["N", 0.2928, 0.1675, 0.5578], ["O", 0.1539, 0.4928, 0.3839], ["N", 0.7174, 0.9082, 0.5574], ["Zr", 0.7959, 0.8002, 0.5134], ["Zr", 0.8094, 0.532, 0.2995], ["O", 0.0391, 0.0918, 0.5846], ["N", 0.7012, 0.3371, 0.3108], ["O", 0.261, 0.8321, 0.6594], ["Zr", 0.5807, 0.1096, 0.7037], ["O", 0.7044, 0.6308, 0.6772], ["O", 0.5752, 0.7429, 0.7053], ["O", 0.389, 0.0827, 0.7253], ["Zr", 0.9514, 0.6567, 0.5669], ["N", 0.5396, 0.8836, 0.3918], ["Zr", 0.2551, 0.8179, 0.5055], ["O", 0.4343, 0.0652, 0.2929], ["Zr", 0.9103, 0.1379, 0.5362], ["O", 0.0414, 0.0667, 0.8396], ["O", 0.5737, 0.3443, 0.5597], ["O", 0.8749, 0.3968, 0.413], ["O", 0.3081, 0.5532, 0.4714], ["O", 0.2062, 0.4366, 0.2847], ["Zr", 0.1668, 0.4408, 0.7199], ["Zr", 0.1997, 0.2695, 0.3067], ["O", 0.6493, 0.7658, 0.4582], ["O", 0.5705, 0.1565, 0.3928], ["N", 0.1756, 0.655, 0.554], ["Zr", 0.0858, 0.5102, 0.31], ["N", 0.1651, 0.7096, 0.4406], ["N", 0.8947, 0.6098, 0.7306], ["Zr", 0.1659, 0.8271, 0.3812], ["Zr", 0.7208, 0.8232, 0.6306], ["Ti", 0.2644, 0.6979, 0.6198], ["N", 0.0591, 0.3186, 0.5832], ["N", 0.6275, 0.0397, 0.7633], ["Zr", 0.5347, 0.0185, 0.454], ["O", 0.5439, 0.6506, 0.6078], ["Ti", 0.4485, 0.1585, 0.558], ["O", 0.4445, 0.9971, 0.5295], ["O", 0.2163, 0.1955, 0.7688], ["O", 0.8914, 0.6767, 0.4949], ["Zr", 0.0288, 0.0092, 0.4146], ["O", 0.1954, 0.0259, 0.3694], ["N", 0.9513, 0.9917, 0.4906], ["O", 0.6291, 0.4793, 0.2559], ["N", 0.0708, 0.197, 0.3762], ["N", 0.9193, 0.1145, 0.7398], ["O", 0.3417, 0.9685, 0.4304], ["O", 0.9825, 0.3421, 0.6821], ["N", 0.7193, 0.569, 0.3717], ["O", 0.7137, 0.1526, 0.4969], ["N", 0.4536, 0.4086, 0.6476], ["Ti", 0.1236, 0.0334, 0.5322], ["O", 0.9423, 0.3207, 0.3275], ["O", 0.3625, 0.2704, 0.8691], ["O", 0.6957, 0.0865, 0.3131], ["O", 0.2861, 0.7676, 0.3403], ["O", 0.2484, 0.123, 0.6585], ["N", 0.32, 0.2401, 0.2412], ["O", 0.4306, 0.79, 0.5879], ["Zr", 0.7206, 0.4619, 0.7008], ["N", 0.8869, 0.9289, 0.6768], ["Zr", 0.8757, 0.5978, 0.4199], ["O", 0.199, 0.0974, 0.4628], ["O", 0.5956, 0.5691, 0.5216], ["Zr", 0.3661, 0.1701, 0.4144], ["Zr", 0.1928, 0.2535, 0.8446], ["Zr", 0.4971, 0.2597, 0.2853], ["O", 0.4249, 0.8038, 0.4798], ["Ti", 0.069, 0.6835, 0.7074], ["Ti", 0.7358, 0.2374, 0.3592], ["Zr", 0.9578, 0.1491, 0.6563], ["O", 0.7322, 0.4328, 0.4687], ["O", 0.7353, 0.2959, 0.6819], ["Zr", 0.2448, 0.3001, 0.6012], ["Ti", 0.8321, 0.3343, 0.4829], ["O", 0.2949, 0.5767, 0.6611], ["Zr", 0.3678, 0.2778, 0.7132], ["O", 0.1438, 0.5978, 0.7402], ["O", 0.0244, 0.131, 0.2765], ["N", 0.8214, 0.7298, 0.5848], ["Zr", 0.8816, 0.097, 0.3276], ["O", 0.135, 0.3774, 0.7976], ["Zr", 0.8886, 0.3683, 0.6207], ["Zr", 0.6253, 0.5223, 0.5978], ["O", 0.7881, 0.4898, 0.6184], ["Ti", 0.0114, 0.3163, 0.4048], ["Zr", 0.6046, 0.0027, 0.5911], ["Ti", 0.5241, 0.4804, 0.3767], ["Ti", 0.6418, 0.7981, 0.3921], ["N", 0.8098, 0.1719, 0.5976], ["Ti", 0.4612, 0.5778, 0.6787], ["O", 0.4859, 0.2002, 0.4816], ["O", 0.1483, 0.3389, 0.9012], ["Zr", 0.7072, 0.9361, 0.7375], ["N", 0.3199, 0.4766, 0.5596], ["O", 0.1631, 0.2791, 0.6747], ["O", 0.4864, 0.6254, 0.3747], ["O", 0.5176, 0.8224, 0.2685], ["O", 0.8342, 0.8382, 0.772], ["Zr", 0.0276, 0.0217, 0.7665], ["Zr", 0.1439, 0.4635, 0.5273], ["O", 0.5034, 0.1047, 0.6191], ["O", 0.0453, 0.609, 0.6387], ["O", 0.9654, 0.5363, 0.2612], ["N", 0.0791, 0.8717, 0.7213], ["N", 0.4554, 0.3853, 0.4362], ["O", 0.991, 0.6258, 0.3515], ["H", 0.3323, 0.3103, 0.2144], ["H", 0.262, 0.1494, 0.2236], ["H", 0.6089, 0.5241, 0.2288], ["H", 0.4764, 0.7462, 0.2456], ["H", 0.1166, 0.433, 0.8205], ["H", 0.9199, 0.1893, 0.7614], ["H", 0.097, 0.3743, 0.9171], ["H", 0.4275, 0.25, 0.8545]]}, "definitions": "The barrier for holes is the channel's valence edge less the insulator's, and that for electrons is the insulator's conduction edge less the channel's. By our own rule, the glass's valence edge passes over one filled level for every 20 anions, which in oxides usually puts it 0.2 to 0.7 eV under the highest, and with nitrogen can put it further. Its conduction edge passes over up to as many empty levels that are spread over fewer than ten atoms.", "run_times": ["r²SCAN and HSE06 on the channel in our DFT code, 2 runs (3 to 12 atoms): 24 to 45 s each on 16 vCPUs (AMD EPYC, Intel Xeon).", "melt, quench and vibrations of the glass with PET-MAD, 6 runs (104 atoms): 1,508 to 2,267 s each on 4 vCPUs (AMD EPYC).", "r²SCAN relaxation of the glass in our DFT code, 6 runs (104 atoms): 190 to 417 s each on 16 vCPUs (AMD EPYC).", "levels of the glass in our DFT code, once with HSE06 and twice with dielectric-dependent PBE0, 6 runs (104 atoms): 248 to 750 s each on 16 vCPUs (AMD EPYC).", "melt and quench of the film with PET-MAD, 16 runs (132 atoms): 937 to 2,242 s each on 4 vCPUs (AMD EPYC, Intel Xeon).", "relaxation of the sheet on the film with PET-MAD and D3, 16 runs (168 atoms): 488 to 747 s each on 4 vCPUs (AMD EPYC).", "r²SCAN+rVV10 relaxation of the stack in our DFT code, 16 runs (168 atoms): 100 to 163 s each on 16 vCPUs (AMD EPYC)."]}